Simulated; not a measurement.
{"formula": "Cs4PmAc3S8", "space_group": "R-3m", "property": "band gap", "method": {"name": "HSE06, without phonons or spin–orbit coupling, but for the values that name the coupling", "program": "our DFT code", "known_error": "In our tests on six semiconductors with 4f electrons in the core, HSE06's gap was narrower than the measured one, mostly an edge of absorption, by 0.35 eV on average and by up to 0.6."}, "notes": ["Whether the gap is direct is left open, since the calculated cell is nearly 4 copies of a smaller one, whose bands it folds together.", "Real 4f levels can lie within the gap, and absorb light below it.", "The remaining notes are on the crystal's structure and ground state.", "Pm is calculated as trivalent, with its 4f electrons held in the core, so their moment and levels are left out. Its PAW file is pslibrary's, regenerated with an added f projector that was set by agreement with VASP.", "The ground state's values with spin–orbit coupling are our DFT code's without it, plus the changes that VASP finds in r²SCAN, since our DFT code can't add it with our PAW files that hold 4f electrons in the core."], "caution": "The crystal's structure or ground state is in some doubt; see the notes after the results.", "values": {"band_gap_eV": 3.4, "gap_type": null, "least_direct_gap_eV": null, "band_gap_with_spin_orbit_eV": 3.3}, "structure": {"cell": {"a": 8.772, "c": 24.175}, "sites": [["Cs", "3a", 0, 0, 0], ["Cs", "9e", 0.5, 0, 0], ["Pm", "3b", 0, 0, 0.5], ["Ac", "9d", 0.5, 0, 0.5], ["S", "6c", 0, 0, 0.2322], ["S", "18h", 0.1606, 0.8394, 0.5637]], "relaxed_in": "r²SCAN+rVV10", "starting_structure": "a calculated one from the Alexandria database"}, "ground_state": {"method": "r²SCAN+rVV10", "program": "our DFT code", "energy_above_hull_meV_per_atom": 10, "band_gap_eV": 2.79, "band_gap_with_spin_orbit_eV": 2.69, "magnetic_order_without_4f_moments": "none"}, "notes_on_the_results": {"notes": ["The gap with spin–orbit coupling is HSE06's, less the 0.10 eV that the coupling takes from the gap in VASP's r²SCAN on this structure. That is only an estimate, and may be too wide, since VASP's band edges weren't searched for. The coupling can't be added in our DFT code, since our PAW files with 4f electrons in the core are only scalar-relativistic.", "The remaining notes are on the crystal's structure and ground state.", "The ground state's band edges weren't searched for again with spin–orbit coupling, so its gap with that may be too wide."]}, "run_times": {"this_property": ["Our DFT code, HSE06 single point with band energies (16 atoms, 25 k-points, bands at 4 k-points): 7.0 min on 32 vCPUs (Intel Xeon)."]}}